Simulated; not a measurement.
{"formula": "CeTc4P2", "space_group": "Cmmm", "property": "orbital make-up of the electronic states", "method": {"name": "r²SCAN, with Löwdin's projections of the states", "program": "our DFT code", "known_error": "In our tests on 61 crystals, our DFT code and VASP agreed within 0.05 eV on a centre and 1 point on a share nine times in ten, but another choice of orbitals often changes a share by 10 to 60% of itself, and typically moves a centre by 0.1 eV, or by 0.3 for an early metal's d and 0.7 for a metal's p."}, "notes": ["Our DFT code projects the states on free atoms' orbitals, made orthogonal by Löwdin's method, and our own script averages over energy, so counts and shares are approximate.", "A shell's centre is the mean energy of the middle 80% of its filled states, over all its element's atoms, and its marks are the means around their 10% and 90% points. Its count includes its share of the bonds, so a formally empty shell has one too.", "Energies are from the Fermi level, and states are counted down to −12 eV, or −17 for Ce 5d and P 3p. A shell may have gaps between its marks, so its centre is a mean and needn't be a level. Weight in a distant band can pull a mark far out, and the centre too.", "Densities of states are of both spins, and are converged to about 5%, except beside narrow peaks and in dips. Those at the Fermi level are averaged over about 0.1 eV, so beside a steep edge they take in its tail.", "The rest of the states lies in shells that aren't named, such as most elements' outer s, or in no orbital, as between the atoms. Most metals' empty p shells aren't projected on, so their neighbours' counts and shares take in part of that weight.", "The d shell of Ce is wide enough to take in part of the neighbours' states, so its weight in the filled states and at the Fermi level can be too high.", "These states are calculated without spin–orbit coupling, which would split Ce 4f.", "The remaining notes are on the crystal's structure and ground state.", "r²SCAN leaves the 4f electron of trivalent Ce at the Fermi level, which can make an insulator a metal. A partly filled 4f shell has several states in r²SCAN, and a calculation can end in one that is up to 0.1 eV per atom above the lowest.", "r²SCAN can give a metal moments that are too large, or that the real one lacks, and can choose the wrong order."], "values": {"filled_shells": {"Ce 5d": {"electrons_per_atom": 2.3, "centre_eV": -3.08, "lower_mark_eV": null, "upper_mark_eV": -0.8}, "Ce 4f": {"electrons_per_atom": 1.1, "centre_eV": -0.48, "lower_mark_eV": -2.6, "upper_mark_eV": 0.0}, "Tc 4d": {"electrons_per_atom": 6.1, "centre_eV": -2.77, "lower_mark_eV": -5.3, "upper_mark_eV": -0.8}, "P 3p": {"electrons_per_atom": 3.4, "centre_eV": -4.69, "lower_mark_eV": -6.8, "upper_mark_eV": -1.8}}, "states_at_the_fermi_level_per_eV_per_atom": 0.78, "mean_states_per_eV_per_atom_in_ranges_from_the_fermi_level": {"−1.5 to 0 eV": 0.85, "−0.3 to 0 eV": 0.68, "0 to 0.3 eV": 0.36, "0 to 1.5 eV": 1.43}, "shares_at_the_fermi_level_percent": {"Ce 4f": 58, "Tc 4d": 32, "Ce 5d": 4, "P 3p": 2, "the rest": 4}, "states_at_the_fermi_level_per_eV_per_atom_of_its_element": {"Ce 5d": 0.21, "Ce 4f": 3.16, "Tc 4d": 0.44, "P 3p": 0.059}}, "structure": {"cell": {"a": 4.073, "b": 13.576, "c": 4.02}, "sites": [["Ce", "2a", 0, 0, 0], ["Tc", "4i", 0, 0.3067, 0], ["Tc", "4j", 0, 0.1845, 0.5], ["P", "4j", 0, 0.41, 0.5]], "relaxed_in": "r²SCAN", "starting_structure": "a calculated one from the Alexandria database"}, "ground_state": {"method": "r²SCAN", "program": "our DFT code", "energy_above_hull_meV_per_atom": 0, "magnetic_order": "antiferromagnetic"}, "notes_on_the_results": {"notes": ["Part of Ce 5d lies far down, among the s bands, which pull its lower mark down to −8.8 eV, so that isn't given as a value.", "Within 1.5 eV of the Fermi level the density of states, per eV and atom and averaged over about 0.1 eV, is highest (3.24) at +1.35 eV. Within 1.5 eV of the Fermi level it is lowest (0.26) at +0.20 eV."]}, "run_times": {"this_property": ["Our DFT code, r²SCAN single point with density of states (14 atoms, 294 k-points, 1,440-point k-mesh for the density of states, spin-polarised): 4.4 min on 16 vCPUs (Intel Xeon)."]}}